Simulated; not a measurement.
{"formula": "SrAg2F6", "space_group": "Cmcm", "property": "electric field gradients and quadrupole couplings", "method": {"name": "r²SCAN", "program": "dft", "known_error": "In our tests on 74 crystals, none a known magnet or with a U, 83 quadrupole couplings lay typically 10% from the measured ones, but small ones can be far off, and in four salts with nearly degenerate d orbitals Fe's Mössbauer splittings were mostly 1.6 to 3 times too large."}, "notes": ["The gradients are for atoms at rest. Vzz is the tensor's principal value of largest size. A coupling is the size of eQVzz/h, for the isotope's tabulated quadrupole moment Q (Stone, IAEA, INDC(NDS)-0833, 2021). A site's number counts its element's sites in the structure's order.", "The gradients are those of the magnetic state, whose order, uneven filling of the orbitals or slight distortion can give a site a gradient or an asymmetry that the structure's symmetry forbids. Where it makes a site's atoms differ, the largest is given. An NQR line leaves out the hyperfine field of that order, which would split it.", "The remaining notes are on the crystal's structure and ground state.", "r²SCAN can choose the wrong magnetic order, or give one to a crystal that really has none."], "caution": "The crystal's structure or ground state is in some doubt; see the notes after the results.", "values": {"sites": {"Ag": {"Vzz_1e21_V_per_m2": -13.8, "asymmetry": 0.21}, "Sr": {"Vzz_1e21_V_per_m2": -4.5, "asymmetry": 0.66, "Vzz_axis": "along a", "isotope": "87Sr", "quadrupole_coupling_size_MHz": 33.2, "highest_NQR_line_MHz": 5.33}, "F1": {"Vzz_1e21_V_per_m2": -6.55, "asymmetry": 0.42}, "F2": {"Vzz_1e21_V_per_m2": 12.5, "asymmetry": 0.15}}}, "structure": {"cell": {"a": 11.743, "b": 8.568, "c": 5.717}, "sites": [["Ag", "8g", 0.2359, 0.1071, 0.25], ["Sr", "4c", 0, 0.7993, 0.25], ["F", "8e", 0.1191, 0, 0], ["F", "16h", 0.1447, 0.3242, 0.5057]], "relaxed_in": "r²SCAN", "starting_structure": "a calculated one from the Alexandria database"}, "ground_state": {"method": "r²SCAN", "program": "dft", "energy_above_hull_meV_per_atom": 102, "magnetic_order": "antiferromagnetic"}, "notes_on_the_results": {"notes": ["The remaining notes are on the crystal's structure and ground state.", "The crystal's relaxation began in space group C2/c with 18 atoms in the primitive cell, and ended within 0.03 Å of the higher symmetry of space group Cmcm.", "Without a U, the gap in r²SCAN of a compound with moments on an open d shell can be several times too narrow."]}, "run_times": {"this_property": ["r²SCAN single point with electric field gradients (36 atoms, 96 k-points, spin-polarised): 1.7 min on 16 vCPUs (AMD EPYC)."]}}